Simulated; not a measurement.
{"formula": "MgRhCuIn", "space_group": "F-43m", "property": "plasma frequency and Fermi velocity", "method": {"name": "r²SCAN", "program": "The DFT code and BoltzTraP2 26.3.1", "known_error": "In our tests on 28 metals, its plasma frequencies missed the measured ones by 13% in the median and were mostly too high, most of all in the magnets Fe and FeSn, at 1.7 and 2.6 times the measured."}, "notes": ["BoltzTraP2 interpolated the bands from 120 irreducible k-points. The sums over the Fermi surface are at 300 K, without spin–orbit coupling. The plasma frequency is Drude's, unscreened. All electrons are taken to have one mean free path λ, which isn't calculated. Correlations that make electrons heavier are left out."], "structure": {"cell": {"a": 6.304}, "sites": [["Mg", "4a", 0, 0, 0], ["Rh", "4c", 0.25, 0.25, 0.25], ["Cu", "4d", 0.75, 0.75, 0.75], ["In", "4b", 0.5, 0.5, 0.5]], "relaxed_in": "r²SCAN", "starting_structure": "a calculated one from the Open Quantum Materials Database"}, "values": {"plasma_frequency_eV": 7.1, "rms_fermi_velocity_1e5_m_per_s": 8.55, "resistivity_times_mean_free_path_1e-16_ohm_m2": 8.6}, "ground_state": {"method": "r²SCAN", "program": "dft", "energy_above_hull_meV_per_atom": 61, "magnetic_order": "none"}, "notes_on_the_results": {"notes": ["On their own k-mesh, these sums have 0.41 states per eV and atom at the Fermi level."]}, "run_times": {"this_property": ["r²SCAN single point with band energies, 3 runs (4 atoms, 9×9×9 k-mesh): from 7 s (bands at 56 k-points) to 13 s (bands at 320 k-points) on 4 vCPUs (AMD EPYC), summing to 30 s.", "BoltzTraP2, band interpolation and Boltzmann transport, 2 runs (4 atoms, 3 bands): 11 s (56 irreducible k-points) and 11 s (120 irreducible k-points) on 4 vCPUs (AMD EPYC).", "Together these used 3.5 vCPU-minutes."]}}